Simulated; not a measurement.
{"property": "capture of carriers at a defect's level", "host": "SiGe, ordered as zinc blende (the real alloy is random)", "formula": "SiGe", "space_group": "F-43m", "defect": "Sn on a site of Ge next to a vacancy of Si", "symbol": "Sn_Ge–v_Si", "level": "(+1/0)", "series": ["Capture at the levels of Sn_Ge–v_Si in SiGe, ordered as zinc blende (the real alloy is random)", "Capture at the (+1/0) level of Sn_Ge in SiGe, ordered as zinc blende (the real alloy is random), alone and with a neighbouring defect", "Capture at the (+1/0) level of v_Si in SiGe, ordered as zinc blende (the real alloy is random), alone and with a neighbouring defect"], "method": "Every value is calculated by DFT, and not measured, in our plane-wave PAW DFT code. Each is under its method's name: the screened hybrid HSE06; DD-r²SCAN, which is r²SCAN with a share of 1/ε∞ = 0.081 of unscreened exact exchange; the middle-range hybrid HISS; or plain r²SCAN, whose gap is too narrow. The cell has 216 sites, on r²SCAN's lattice, with a shifted 2×2×2 k-mesh and smooth cutoffs centred on 360 eV (HSE06 and HISS) and 390 eV (DD-r²SCAN and r²SCAN). The defect's runs and the band edges take large frozen cores for Ge. Each charge's start came from a search of many sites, shapes and spins in r²SCAN and HSE06, on an earlier build. HSE06 relaxed those starts. To find two states that a downhill path joins, one charge's structure is then given the other charge and relaxed. Each method relaxed both states at those spins, and followed each along the line through the minima, with closed shells kept unpolarised. Lower electronic states were searched for at both minima's structures, and not at the other points. The points take a looser SCF tolerance than the default, which moved a test's energy by under 0.2 meV. Where the carrier leaves its orbital on the defect, the difference of the two curves is extended as a straight line. Levels have Kumagai and Oba's correction (Phys. Rev. B 89, 195205), and count from that method's own band edges. Cross-sections follow Alkauskas, Yan and Van de Walle (Phys. Rev. B 90, 075202), on each method's anharmonic curves. All take HSE06's electron–phonon coupling with the bands within 26 meV of the edge, uncorrected for the cell's charge, and a point charge's Sommerfeld factor at HSE06's harmonic mean mass. That analysis is by our own code. There is no spin–orbit coupling, dispersion term, vibrational entropy or narrowing of the gap by vibrations.", "lab_check": {"result": "This kind missed most of the marks that were set before it was compared with measurements. Only its levels passed. The figures are HSE06's, mostly for Si, Ge and GaN, and no gate oxide or silicon nitride was checked.", "levels": "Passed in HSE06 and DD-r²SCAN, and missed in the other two. 55 of 57 were found, and missed by 0.13 eV on average (10% of the gap), and by up to 0.67. DD-r²SCAN's missed by 0.13, HISS's by 0.18 and r²SCAN's by 0.28. Differences within a host missed by 0.14 eV, which is 90% of their mean size, though those over 0.2 eV had the right sign in 93% of pairs. The only three in oxides (Ga₂O₃ and ZnO) were all about 0.4 eV too shallow (34 to 71% of their depth). HSE06's gaps of GaN and AlN are 8% too narrow, and the other hybrids' 5 to 16% too wide. Oxides' gaps may be further off.", "relaxation_energies": "Missed. 20 were too large by 0.17 eV on average (53% of the measured mean), as an offset and not a factor, and the other hybrids' were larger still. In GaN about 0.07 eV of that comes from how the measured ones are defined. Changes within a host were good to 28%, and those over 0.1 eV had the right sign in 96% of pairs. Ten phonon energies were 37% too low, largely as they leave out the ions beyond the cell.", "light": "Missed. All 16 energies were too low, by 0.45 eV on average (17%; DD-r²SCAN's missed by 12% and HISS's by 11%) and by up to 1.3 in ZnO, though changes over 0.2 eV within a host all had the right sign. Ten widths in GaN were within 11% on average, but their order was unreliable.", "cross_sections": "Missed badly. 30 of 44 got a value. The 16 that release under three times their relaxation energy were off by a median factor of 10, and by up to 10⁵. The other 14 were off by a median factor of about 6,000, and by up to 10¹⁰ or more, nearly all too low, as were all 7 at attractive centres.", "barriers": "Missed. The cross-sections' own had a value for only 11, which missed by 0.02 eV on average, or as much as their size. Of the 16 classical barriers on the curves, 8 were under 0.1 eV, and the rest were 0.12 to 2.3 eV. So a high barrier or a small cross-section here doesn't show that the real capture is slow."}, "known_error": "A random sample, of 69 levels of 25 defects, was repeated in HSE06 in a cell about twice as large, at one k-point. In gaps over 2 eV the levels moved by 0.3% of the gap on average, the relaxation energies by 1.5% of their mean and the barriers by 5% of theirs. In narrower gaps those were 1.3%, 7% and 27%, the last mostly in a few cases. Cross-sections typically moved under twofold, but at worst by over 10⁵ (in Ge). By the later, fuller set of those repeats, about one in nine distances between the minima, and one in seven Huang–Rhys factors, moved by 10% or more. Searching 26 crossings in all coordinates changed their barriers by about 20% of their mean, and lowered 5 by over 0.1 eV. In a small cell, VASP's HSE06 repeated 172 sums of the two relaxation energies to 0.3% of their mean in the wider gaps, and to 0.5% in the narrower. In one more it ended in another electronic state, and was 55% higher. A barrier that rests on an extended curve is rough. Searching 61 defects again, with three times the random moves, found a lower state at 7 of their 183 stable charges (4%).", "definitions": "Q is the mass-weighted distance along the straight line from the higher charge's minimum (x = 0) to the lower's (x = 1). A charge's relaxation energy is its energy at the other's structure above its own minimum. Its phonon energy is from the cell's curvature along Q about that minimum, and its Huang–Rhys factor counts the phonons in its relaxation. A barrier on the curves is the least classical energy at which the two states meet, with the carrier at its band's edge. Tunnelling or a crossing off the line can make a real activation energy far lower, and a repulsive centre's field adds to it. Marcus's is (released − λ)²/4λ, for the mean relaxation energy λ, where the two are within twofold. A capture is inverted if it releases more than the final charge's relaxation energy. Light's energies are vertical ones, between the level and that band's edge. They're given where they lie in the gap and both charges keep the carrier on the defect, and don't show that it glows. A width is at half height, for a Gaussian. It takes one vibration along the line for all those in the cell, and so is narrower than they would give wherever soft and stiff ones both take part. A cross-section is for direct capture by many phonons alone, into one final structure, and is the coefficient over √(3kT/m), with the density-of-states mass. It leaves out capture through excited or hydrogen-like states, other vibrations, Auger capture and light, so a real one can be far larger. The carrier is taken to be in its band, though many oxides trap holes by themselves. A host's atom between the sites, with an empty site beside it, has sometimes just swung aside by about 1 Å, with its bonds whole. A small v is a vacancy.", "notes_with_values_in_HSE06_unless_they_name_another_method": ["Some of these results are doubtful; see the notes after them."], "band_gap_eV": {"HSE06": 1.09, "DD-r²SCAN": 1.1, "HISS": 1.35, "r²SCAN": 0.77}, "level_above_valence_band_eV": {"HSE06": 0.08, "DD-r²SCAN": 0.07, "HISS": 0.17, "r²SCAN": 0.02}, "distance_between_the_minima_u½Å": {"HSE06": 0.87, "DD-r²SCAN": 0.71, "HISS": 3.18, "r²SCAN": 0.59}, "longest_move_of_an_atom_Å": {"HSE06": 0.06, "DD-r²SCAN": 0.04, "HISS": 0.29, "r²SCAN": 0.03}, "states": [{"charge": 1, "net_spin_μB": 1, "structure_in_HSE06": "One Sn lies 0.83 Å from a 4-fold site of Ge, with 3 Si at 2.71 Å and 3 Ge at 3.16 to 3.19 Å. A 4-fold site of Si is empty, 1.57 Å from the Sn.", "relaxation_energy_eV": {"HSE06": 0.03, "DD-r²SCAN": 0.02, "HISS": 0.07, "r²SCAN": 0.01}, "phonon_energy_meV": {"HSE06": 16, "DD-r²SCAN": 18, "HISS": 10, "r²SCAN": 18}, "Huang_Rhys_factor": {"HSE06": 1.5, "DD-r²SCAN": 1.1, "HISS": 7.5, "r²SCAN": 0.75}}, {"charge": 0, "net_spin_μB": 2, "structure_in_HSE06": "One Sn lies 0.82 Å from a 4-fold site of Ge, with 3 Si at 2.70 Å and 3 Ge at 3.14 Å. A 4-fold site of Si is empty, 1.58 Å from the Sn.", "relaxation_energy_eV": {"HSE06": 0.03, "DD-r²SCAN": 0.02, "HISS": 0.15, "r²SCAN": 0.01}, "phonon_energy_meV": {"HSE06": 18, "DD-r²SCAN": 18, "HISS": 11, "r²SCAN": 18}, "Huang_Rhys_factor": {"HSE06": 1.6, "DD-r²SCAN": 1.1, "HISS": 14.0, "r²SCAN": 0.77}}], "electron_capture": {"reaction": "Sn_Ge–v_Si(+1) + e⁻ → Sn_Ge–v_Si(0)", "centre": "attractive", "energy_released_eV": {"HSE06": 1.01, "DD-r²SCAN": 1.03, "HISS": 1.18, "r²SCAN": 0.75}, "barrier_rests_on_an_extended_curve_in": "HSE06, DD-r²SCAN and r²SCAN", "barrier_on_the_curves_eV": {"HSE06": "over 2.5", "DD-r²SCAN": "over 2.5", "HISS": "not found, as the level stops moving", "r²SCAN": "over 2.5"}, "Marcus's_barrier_eV": {"HSE06": "over 2.5", "DD-r²SCAN": "over 2.5", "r²SCAN": "over 2.5"}, "emitted_light_eV": {"HSE06": 0.98, "DD-r²SCAN": 1.01, "HISS": 1.03, "r²SCAN": 0.74}, "its_width_at_0_K_eV": {"HSE06": 0.06, "DD-r²SCAN": 0.05, "HISS": 0.1, "r²SCAN": 0.04}, "absorbed_light_that_frees_the_carrier_eV": {"HSE06": 1.03, "DD-r²SCAN": 1.05, "HISS": 1.26, "r²SCAN": 0.77}, "doubts_on_the_cross_section": "In HSE06 the capture releases over three times its relaxation energy, where one vibration gives far too little, and other routes usually take over. An attractive centre often captures much faster through its hydrogen-like states.", "direct_multiphonon_cross_section_at_300_K_cm²": {"HSE06": "under 1e-24", "DD-r²SCAN": "under 1e-24", "r²SCAN": "under 1e-24"}, "in_HSE06": {"coupling_eV_per_u½Å": 0.0018, "coupling_taken_at": "Sn_Ge–v_Si(0)", "Sommerfeld_factor_at_300_K": 6.7}}, "hole_capture": {"reaction": "Sn_Ge–v_Si(0) + h⁺ → Sn_Ge–v_Si(+1)", "centre": "neutral", "energy_released_eV": {"HSE06": 0.08, "DD-r²SCAN": 0.07, "HISS": 0.17, "r²SCAN": 0.02}, "barrier_rests_on_an_extended_curve_in": "HSE06, DD-r²SCAN, HISS and r²SCAN", "barrier_on_the_curves_eV": {"HSE06": 0.04, "DD-r²SCAN": 0.04, "r²SCAN": 0.0}, "Marcus's_barrier_eV": {"HSE06": 0.03, "DD-r²SCAN": 0.03, "r²SCAN": 0.0}, "emitted_light_eV": {"HSE06": 0.06, "DD-r²SCAN": 0.05, "HISS": 0.09}, "its_width_at_0_K_eV": {"HSE06": 0.05, "HISS": 0.04}, "absorbed_light_that_frees_the_carrier_eV": {"HSE06": 0.11, "DD-r²SCAN": 0.09, "HISS": 0.32}, "no_cross_section": "No usable electron–phonon coupling was obtained."}, "agreement_between_methods": {"the_level_lies": {"in the gap's lower half": "HSE06, DD-r²SCAN, HISS and r²SCAN"}, "the_lower_barrier_on_the_curves_is": {"the hole's": "HSE06, DD-r²SCAN and r²SCAN"}, "the_electron's_capture_is": {"inverted": "HSE06, DD-r²SCAN, HISS and r²SCAN"}, "the_hole's_capture_is": {"inverted": "HSE06, DD-r²SCAN, HISS and r²SCAN"}, "range_of_λ_among_the_hybrids_as_percent_of_its_mean": 176}, "atoms_in_HSE06": {"orbital_that_takes_the_carrier": "By Löwdin's projections at x = 0.5 and one k-point, which can make like atoms differ, it has 15% on Ge3 (mostly p), 13% on Ge2 (mostly p) and 5% on Si2 (mostly p), and 26% on the half of the atoms that is furthest from the defect.", "bonds_and_near_distances_that_change_most_Å_from_+1_to_0": ["Ge2–Ge3 3.886 → 3.827", "Ge1–Ge3 3.884 → 3.826", "Ge1–Ge2 3.882 → 3.826", "Si3–Sn1 2.715 → 2.701", "Si2–Sn1 2.715 → 2.701", "Si6–Ge4 2.418 → 2.405", "Ge5–Si5 2.417 → 2.405", "Si7–Ge6 2.415 → 2.405", "Si4–Ge3 2.434 → 2.443"], "shortest_distances_between_a_vacancy's_neighbours_Å": ["Ge–Sn 3.16 → 3.14 (3.92 in the perfect crystal)", "Ge–Sn 3.18 → 3.14 (3.92 in the perfect crystal)", "Ge–Sn 3.19 → 3.14 (3.92 in the perfect crystal)", "Ge–Ge 3.88 → 3.83 (3.92 in the perfect crystal)", "Ge–Ge 3.88 → 3.83 (3.92 in the perfect crystal)", "Ge–Ge 3.89 → 3.83 (3.92 in the perfect crystal)"], "columns": "atom | place at x = 0, in Å from the defect's middle | move to x = 1, in Å | moments at x = 0 and 1, in μB", "nearest_atoms": ["Sn1 | -0.45 0.46 0.45 | 0.00 0.00 0.00 | 0.02 0.04", "Ge1 | 1.75 -1.75 0.98 | -0.01 0.02 -0.01 | 0.20 0.26", "Ge2 | 1.76 0.98 -1.77 | -0.02 -0.01 0.04 | 0.15 0.26", "Ge3 | -0.99 -1.76 -1.78 | 0.02 0.03 0.04 | 0.14 0.26", "Si1 | -2.24 2.24 -0.53 | 0.01 -0.01 -0.01 | 0.04 0.06", "Si2 | 0.53 2.24 2.25 | 0.00 -0.01 -0.01 | 0.02 0.06", "Si3 | -2.24 -0.53 2.25 | 0.01 0.00 -0.01 | 0.02 0.06", "Si4 | 0.44 -3.16 -3.16 | -0.02 0.01 0.01 | 0.01 0.02", "Si5 | 3.23 2.33 -0.43 | 0.00 0.01 -0.02 | 0.02 0.04", "Si6 | -2.33 -3.23 -0.43 | -0.01 0.00 -0.02 | 0.02 0.04", "Si7 | -2.34 -0.43 -3.24 | 0.00 -0.02 0.00 | 0.02 0.04", "Ge4 | -3.71 -4.62 -1.85 | 0.00 -0.01 0.01 | 0.01 0.03", "Ge5 | 4.62 3.71 -1.85 | 0.01 0.00 0.00 | 0.01 0.03", "Ge6 | -3.71 -1.85 -4.62 | 0.00 0.01 0.00 | 0.01 0.03"]}, "curves_in_HSE06": {"columns": "x | Q in u½Å | the cell's energy in eV above its own minimum, of Sn_Ge–v_Si(+1) | of Sn_Ge–v_Si(0). Brackets mark a point that the curve leaves out, as one charge's electrons are changing their state there or before it, and a dash one that wasn't obtained.", "points": ["-10.29 | -8.99 | 2.601 | –", "-7.59 | -6.63 | 1.404 | (2.003)", "-5.01 | -4.38 | 0.604 | 1.005", "-2.39 | -2.09 | 0.136 | 0.326", "0.00 | 0.00 | 0.000 | 0.029", "0.25 | 0.22 | 0.002 | 0.016", "0.50 | 0.44 | 0.006 | 0.007", "0.75 | 0.66 | 0.014 | 0.002", "1.00 | 0.87 | 0.025 | 0.000", "3.19 | 2.79 | (0.246) | 0.142", "5.49 | 4.80 | – | 0.607", "7.78 | 6.79 | – | 1.390", "10.33 | 9.02 | – | 2.659"]}, "host_crystal": {"primitive_cell_Å": ["2.7734 -2.7734 0.0000", "-2.7734 0.0000 -2.7734", "2.7734 2.7734 0.0000"], "supercell_matrix": [[3, 6, 3], [3, 0, 3], [3, 0, -3]], "nearest_image_Å": 16.6, "means_over_directions_in_HSE06": {"optical_permittivity": 12.37, "static_permittivity": 12.4}, "masses_of_one_band_and_valley_in_HSE06": {"electron": {"density_of_states": 0.33, "harmonic_mean": 0.26}, "hole": {"density_of_states": 0.46, "harmonic_mean": 0.16}}}, "notes_on_the_results": {"notes_with_values_in_HSE06_unless_they_name_another_method": ["At its own structure Sn_Ge–v_Si(+1) has a lower electronic state than the one whose values are given: by 0.02 eV in r²SCAN (net spin 0.5 μB).", "Sn_Ge–v_Si(0) has parallel spins that are shared among several atoms, which a hybrid's single determinant may favour too much.", "In the search for starts Sn_Ge–v_Si(0) had another spin within 0.1 eV, so its spin is undecided.", "In r²SCAN the search's lowest Sn_Ge–v_Si(0) had a net spin of 0 μB, but that method's values here are at HSE06's spin.", "In HSE06 part of the carrier's orbital lies far from the defect's middle, so its values may depend on the cell's size.", "In DD-r²SCAN and r²SCAN the carrier's orbital reaches across much of the cell, so its values may depend on the cell's size.", "In HISS an atom ended over 0.25 Å from its start, so the values are for another structure than HSE06's.", "In HISS the level stops moving along the line before it reaches the conduction band. An excited state, which an extended curve may follow, or other motions could still take it there, so this doesn't show that electrons are captured slowly.", "In r²SCAN Sn_Ge–v_Si(+1) has a partly filled level, so its values are less sure."]}, "run_times": ["HSE06 relaxation and search for lower electronic states in our DFT code, 3 runs (215 atoms): 45 to 57 s each on one H100.", "HSE06 in our DFT code: both charges' relaxations, the points of both curves, and the searches for lower electronic states (215 atoms): 441 s on one H100.", "HSE06 relaxation of the perfect supercell, and band edges in the primitive cell, in our DFT code (216 atoms): 20 s on one H200.", "HSE06 electron–phonon couplings with the band edges in our DFT code (215 atoms): 434 s on one H100.", "DD-r²SCAN in our DFT code: both charges' relaxations, the points of both curves, and the searches for lower electronic states (215 atoms): 686 s on one H100.", "DD-r²SCAN relaxation of the perfect supercell, and band edges in the primitive cell, in our DFT code (216 atoms): 28 s on one H200.", "HISS in our DFT code: both charges' relaxations, the points of both curves, and the searches for lower electronic states (215 atoms): 517 s on one H100.", "HISS relaxation of the perfect supercell, and band edges in the primitive cell, in our DFT code (216 atoms): 24 s on one H200.", "r²SCAN in our DFT code: both charges' relaxations, the points of both curves, and the searches for lower electronic states (215 atoms): 5,005 s on 32 vCPUs (AMD EPYC 9755).", "r²SCAN relaxation of the perfect supercell, and band edges in the primitive cell, in our DFT code (216 atoms): 45 s on 32 vCPUs (AMD EPYC)."]}